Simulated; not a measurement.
{"formula": "ThPu2I6", "space_group": "R3m", "property": "magnetic ground state among collinear orders", "method": {"name": "r²SCAN+rVV10", "program": "dft", "known_error": "On compounds of Ce, Yb and the actinides in our tests, it told rightly whether a magnet has a net moment or is an antiferromagnet in 29 of 41, and gave moments to 30 of 43 that have no magnetic order."}, "notes": ["The moments are spins alone, and a site's is that within a sphere whose radius is about 0.4 of its atom's shortest bond.", "A label such as Pu2 counts that element's sites, in the structure's order.", "The values with spin–orbit coupling rest on a further run, with no atom moved and the spins started along c. All the others leave it out. A small change in an actinide's spin doesn't show that the coupling matters little.", "The polarisation is averaged over about 0.1 eV, and is negative since it favours the spin of the negative moments.", "A partly filled 5f shell has several states in r²SCAN, and a calculation can end in one that is up to 0.1 eV per atom above the lowest, with another gap and another ranking of the magnetic orders. In our tests, r²SCAN's volumes for metals with moments on plutonium ran from 6% too small to 10% too large. An order of the 5f electrons can distort a crystal far more here than it really does: in our tests it strained a cubic one by 3.5%.", "The moments on plutonium are the spins alone, without the orbital moment, which opposes the spin and is usually as large or larger. The real moments on plutonium, and their order, may be quite different, and in many such metals they vanish. With five 5f electrons plutonium's real moment is about 1 μB at most, and with six it is zero, so a larger spin here doesn't mean a larger real moment.", "DFT can miss strong correlation in the 5f bands of plutonium, so the real states at the Fermi level may be quite different.", "Without a U, r²SCAN+rVV10 can turn an insulating oxide or halide with moments into a metal.", "r²SCAN+rVV10 can give a metal moments that are too large, or that the real one lacks, and can choose the wrong order."], "caution": "Some of these results are doubtful; see the notes after them.", "structure": {"cell": {"a": 4.116, "c": 69.295}, "sites": [["Th", "3a", 0, 0, 0], ["Pu", "3a", 0, 0, 0.2219], ["Pu", "3a", 0, 0, 0.4448], ["I", "3a", 0, 0, 0.081], ["I", "3a", 0, 0, 0.1418], ["I", "3a", 0, 0, 0.302], ["I", "3a", 0, 0, 0.3647], ["I", "3a", 0, 0, 0.8582], ["I", "3a", 0, 0, 0.919]], "relaxed_in": "r²SCAN+rVV10", "starting_structure": "a calculated one from the Alexandria database"}, "values": {"magnetic_order": "ferrimagnetic", "kind_of_order_is_decided_in_this_method": false, "net_moment_μB_per_formula_unit": 0.0, "site_moments_μB": {"Pu2": 5.36, "Pu1": -5.36}, "spin_polarisation_at_fermi_level_percent": -1, "with_spin_orbit": {"sizes_of_spin_moments_μB": {"Pu": 5.17}}, "without_it_on_the_same_k_points": {"sizes_of_spin_moments_μB": {"Pu": 5.36}}, "list_of_orders": [{"order": "the ground state's order (spins opposed in none of the Pu–Pu pairs at 4.11 Å, all at 8.28 Å and all at 15.45 Å)", "energy_meV_per_magnetic_atom": -10.4}, {"order": "spins opposed in none of the Pu–Pu pairs at 4.11 Å, none at 8.28 Å and all at 15.45 Å", "energy_meV_per_magnetic_atom": -0.1}, {"order": "parallel spins", "energy_meV_per_magnetic_atom": 0}, {"order": "spins opposed in none of the Pu–Pu pairs at 4.11 Å, all at 8.28 Å and none at 15.45 Å", "energy_meV_per_magnetic_atom": 0.4}]}, "ground_state": {"method": "r²SCAN+rVV10", "program": "dft", "energy_above_hull_meV_per_atom": 41}, "notes_on_the_results": {"notes": ["By their coarse meshes of k-points, the list's energies can be several meV off.", "The crystal's relaxation moved far from the starting structure.", "The crystal's relaxation began in space group P-6m2 with 9 atoms in the primitive cell, and didn't keep that symmetry.", "The magnetic order is undecided, since the states that were compared may fill their orbitals differently. The values are for the one that ends lowest. Its opposed Pu moments are equal, as in an antiferromagnet, and it counts as ferrimagnetic only because no symmetry relates their sites. Spins are parallel out to 7.13 Å, and opposed in all of the Pu1–Pu2 pairs at 8.01 Å and in none of the Pu1–Pu1 pairs at 8.23 Å.", "This is the lowest state found from 19 collinear starts. The list's distances and energies, per Pu, are from rougher runs with fewer k-points, on one structure from earlier in the search, far from the final one. With the two compared states relaxed and with the full k-points, this state lies 39 meV per Pu below parallel spins. The list leaves out further states, from +159 up.", "This order ends lower than in the list, after a relaxation that strains the crystal by up to 6.5% and shifts atoms by up to 1.04 Å.", "A start with parallel spins that is relaxed from this order's structure ends 5.3 meV per Pu above it. So the larger difference holds a change of structure, and isn't only a coupling of the spins.", "The starting structure's symmetry leaves electrons in a partly filled degenerate level, so strains that split it were tried too, and led to this state. Parallel spins weren't found with it split alike, so the difference between the two isn't a coupling of spins alone.", "Spin–orbit coupling, which the search of orders leaves out, splits an f shell's levels by itself, so the real crystal may gain nothing by distorting.", "Spin–orbit coupling takes the ground state's density of states at the Fermi level from 0.27 to 0.20 per eV per atom."]}}